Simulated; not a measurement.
{"formula": "MgTi4", "space_group": "Immm", "property": "electric field gradients and quadrupole couplings", "method": {"name": "r²SCAN", "program": "dft", "known_error": "In our tests on 74 crystals, none a known magnet or with a U, 83 quadrupole couplings lay typically 10% from the measured ones, but small ones can be far off, and in four salts with nearly degenerate d orbitals Fe's Mössbauer splittings were mostly 1.6 to 3 times too large."}, "notes": ["The gradients are for atoms at rest. Vzz is the tensor's principal value of largest size. A coupling is the size of eQVzz/h, for the isotope's tabulated quadrupole moment Q (Stone, IAEA, INDC(NDS)-0833, 2021). A site's number counts its element's sites in the structure's order.", "The gradients are those of the magnetic state, whose order, uneven filling of the orbitals or slight distortion can give a site a gradient or an asymmetry that the structure's symmetry forbids. Where it makes a site's atoms differ, the largest is given. An NQR line leaves out the hyperfine field of that order, which would split it.", "The remaining notes are on the crystal's structure and ground state.", "r²SCAN can give a metal moments that are too large, or that the real one lacks, and can choose the wrong order."], "caution": "Some of these results are doubtful; see the notes after them.", "structure": {"cell": {"a": 2.966, "b": 4.196, "c": 14.813}, "sites": [["Mg", "2a", 0, 0, 0], ["Ti", "4i", 0, 0, 0.2039], ["Ti", "4i", 0, 0, 0.3911]], "relaxed_in": "r²SCAN", "starting_structure": "a calculated one from the Alexandria database"}, "values": {"sites": {"Mg": {"Vzz_1e21_V_per_m2": 1.34, "asymmetry": 0.08, "isotope": "25Mg", "quadrupole_coupling_size_MHz": 6.45, "highest_NQR_line_MHz": 1.93}, "Ti1": {"Vzz_1e21_V_per_m2": 2.32, "asymmetry": 0.43, "Vzz_axis": "along c (along its bonds to Mg and Ti)", "isotope": "49Ti", "quadrupole_coupling_size_MHz": 13.8, "highest_NQR_line_MHz": 2.91}, "Ti2": {"Vzz_1e21_V_per_m2": 0.74, "asymmetry": 0.21, "Vzz_axis": "at 90° to its shortest bond (to Ti)", "isotope": "49Ti", "quadrupole_coupling_size_MHz": 4.41, "highest_NQR_line_MHz": 0.942}}}, "ground_state": {"method": "r²SCAN", "program": "dft", "energy_above_hull_meV_per_atom": 95, "magnetic_order": "antiferromagnetic"}, "notes_on_the_results": {"notes": ["At Mg, a coarser mesh of k-points may change the gradient by up to a quarter, or by 0.04 × 10²¹ V/m² where it is small."]}, "run_times": {"this_property": ["r²SCAN single point with electric field gradients, 2 runs (10 atoms, spin-polarised): 1.8 min (1,176 k-points) and 3.5 min (2,430 k-points) on 16 vCPUs (Intel Xeon)."]}}